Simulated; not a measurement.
{"formula": "Ni2Pt3Cu3", "space_group": "Immm", "property": "relaxed structure and formation energy", "method": {"name": "r²SCAN", "program": "dft", "known_error": "On magnetic metals in our tests, it missed measured formation enthalpies by 0.08 eV per atom and volumes by 2% on average. Its competing phases and elements may have used any of our builds. Put on one zero, their energies agreed within 0.13 meV per atom in nine of ten, but about one magnetic run in fifty ended in another state."}, "notes": ["A learned potential took the relaxation's first steps, and DFT finished it. No distortion of lower symmetry was looked for, except any that an order of spins or orbitals brings, so the crystal may be unstable against one.", "The values with spin–orbit coupling rest on a further run, with no atom moved and the spins started along c. All the others leave it out.", "The hull is built from a list of measured and predicted phases of these elements, in the same method. Most of those were relaxed by a learned potential and then loosely by DFT, which in a few left the potential's cell as it was.", "In our tests the cohesive energies of 22 transition metals missed by 0.4 eV per atom on average, and a compound carries its elements' errors in proportion.", "The states at the Fermi level are averaged over about 0.1 eV.", "A label such as Pt1 counts that element's sites, in the structure's order.", "The formation energy is relative to ferromagnetic fcc Ni, fcc Pt and fcc Cu.", "Our list of phases has no other structure of this formula, so none was compared.", "r²SCAN can give a metal moments that are too large, or that the real one lacks, and can choose the wrong order."], "values": {"formation_energy_eV_per_atom": -0.106, "energy_above_hull_meV_per_atom": 42, "cohesive_energy_eV_per_atom": 4.86, "band_gap_eV": 0.0, "states_at_fermi_level_per_eV_per_atom": 0.71, "unenhanced_sommerfeld_coefficient_mJ_per_K2_per_mol_of_atoms": 1.68, "density_g_per_cm3": 14.47, "volume_Å3_per_atom": 12.82, "magnetic_order": "antiferromagnetic", "kind_of_order_is_decided_in_this_method": true, "net_moment_μB_per_formula_unit": 0.0, "formation_energy_with_spin_orbit_eV_per_atom": -0.098, "band_gap_with_spin_orbit_eV": 0.0, "states_at_fermi_level_with_spin_orbit_per_eV_per_atom": 0.77, "dimensions_of_bonding": 3, "is_polar": false, "nearest_neighbours_Å": {"Ni–Pt": 2.53, "Ni–Cu": 2.55, "Pt–Cu": 2.62}, "neighbours": {"Ni": "4 Pt (2 at 2.53 and 2 at 2.58 Å), 4 Cu (2 at 2.55 and 2 at 2.60 Å) and 4 Ni at 2.62 Å [cuboctahedron]", "Pt1": "8 Cu (4 at 2.62 and 4 at 2.66 Å) and 4 Pt at 2.73 Å [cuboctahedron]", "Pt2": "4 Ni (2 at 2.53 and 2 at 2.58 Å), 6 Cu (4 at 2.62 and 2 at 2.68 Å) and 2 Pt at 2.73 Å [cuboctahedron]", "Cu1": "8 Pt (4 at 2.62 and 4 at 2.68 Å) and 4 Cu at 2.71 Å [cuboctahedron]", "Cu2": "4 Ni (2 at 2.55 and 2 at 2.60 Å), 6 Pt (4 at 2.62 and 2 at 2.66 Å) and 2 Cu at 2.71 Å [cuboctahedron]"}, "lowest_mixture_of_other_formulas": [{"formula": "PtCu", "space_group": "R-3m", "share_of_atoms": 0.5, "formation_energy_eV_per_atom": -0.184, "structure_is_from": "the Materials Project"}, {"formula": "Ni3Pt", "space_group": "Pm-3m", "share_of_atoms": 0.333, "formation_energy_eV_per_atom": -0.09, "structure_is_from": "the Materials Project"}, {"formula": "PtCu3", "space_group": "Pm-3m", "share_of_atoms": 0.167, "formation_energy_eV_per_atom": -0.158, "structure_is_from": "the Materials Project"}], "energy_above_that_mixture_meV_per_atom": 42}, "structure": {"cell": {"a": 3.633, "b": 3.78, "c": 14.933}, "sites": [["Ni", "4i", 0, 0, 0.2499], ["Pt", "2a", 0, 0, 0], ["Pt", "4j", 0.5, 0, 0.3679], ["Cu", "2c", 0.5, 0.5, 0], ["Cu", "4j", 0.5, 0, 0.1304]], "relaxed_in": "r²SCAN", "before_relaxation": {"source": "a calculated one from the Alexandria database", "space_group": "Immm", "cell": {"a": 3.684, "b": 3.8, "c": 15.091}, "sites": [["Ni", "4i", 0, 0, 0.25], ["Pt", "2a", 0, 0, 0], ["Pt", "4j", 0.5, 0, 0.3685], ["Cu", "2c", 0.5, 0.5, 0], ["Cu", "4j", 0.5, 0, 0.1302]]}}, "run_times": {"relaxation_and_ground_state": ["The learned potential PET-OMat, first guess at the structure, which DFT may not use (8 atoms): 9 s on 4 vCPUs (Intel Xeon).", "r²SCAN single point, 7 runs (8 atoms): from 10 s (320 k-points, light settings) to 24 s (320 k-points, spin-polarised, light settings) on 4 vCPUs (AMD EPYC), summing to 2.1 min.", "r²SCAN single point, 11 runs (spin-polarised): from 12 s (16 atoms, 160 k-points, light settings) to 32 s (16 atoms, 512 k-points) on 16 vCPUs (AMD EPYC), summing to 3.9 min.", "r²SCAN relaxation, 2 runs (spin-polarised): 15 s (8 atoms, 384 k-points, 6 steps) and 60 s (16 atoms, 512 k-points, 4 steps) on 16 vCPUs (AMD EPYC).", "r²SCAN single point with band energies (16 atoms, 512 k-points, bands at 226 k-points, spin-polarised): 66 s on 16 vCPUs (AMD EPYC).", "r²SCAN single point with density of states (16 atoms, 98 k-points, 784-point k-mesh for the density of states, spin-polarised): 40 s on 16 vCPUs (AMD EPYC).", "r²SCAN+SOC single point with density of states (16 atoms, 98 k-points, 784-point k-mesh for the density of states): 2.5 min on 16 vCPUs (AMD EPYC).", "Together these used 2.7 vCPU-hours."]}}